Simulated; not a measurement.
{"series": "Be in the voids of amorphous equal alloys of Ru", "what_changes": "the other metal", "about": "These values are gathered from the members' own records, and the series may have further members that aren't given here. A pair of members is compared in the methods that have both. The methods disagree on it if two put it in opposite orders, each by more than any stated margin, and it's otherwise too close to tell if one is within that margin. Signs are counted likewise. A percentage is null where the mean size is within the margin. Agreement between methods doesn't show that they're right.", "quantities": [{"quantity": "the mean solution energy of an extra atom that was put into a void, against its element, in eV", "methods_and_checks": ["Plane-wave PAW DFT, on paths that a learned potential proposed, in cells of 100 to 120 atoms that learned potentials quenched. The other methods are single points on them, and PBEsol's and RPBE's are scaled to their own volumes. This missed its check. In 16 scored cases in glasses of metals alone, the main method's mean barrier was on average 48% from the measured activation energy of diffusion (Hahn et al., 1987; Dörner and Mehrer, 1991; Sharma et al., 1994; Faupel et al., 2003; Rigoni et al., 2024), and too low in all, where our mark was 20%. So these single hops' barriers and rates shouldn't be taken for those of long-range diffusion. Changes between guests in one glass were off by a mean of 0.18 eV, or 65% of their measured size, and 8 of the 8 over 0.3 eV had the right sign. Ag's mean barrier in CuZr was 32% over a doubtful measurement that we had set aside beforehand. No solution energy was checked. Sites differ, so in nitrides and carbides a case's mean solution energy has a standard error of about 0.24 eV (34% of its typical size), and its mean barrier one of 0.23 eV (18%). In other hosts those are 0.16 eV (26%) and 0.18 eV (16%)."], "members": [{"member": "amorphous Ru₅₀Ti₅₀", "note": "5 of 6 places gave a value. In 1 of 6 places it took a host atom's site. Its record has doubts on 1 of 6 places.", "r²SCAN": -0.08, "PBEsol": -0.1, "RPBE": -0.08}, {"member": "amorphous Ru₅₀Zr₅₀", "note": "In 1 of 6 places it took a host atom's site. Its record has doubts on 1 of 6 places.", "r²SCAN": -0.58, "PBEsol": -0.62, "RPBE": -0.58}, {"member": "amorphous Ru₅₀Ta₅₀", "r²SCAN": -0.54, "PBEsol": -0.55, "RPBE": -0.53}], "agreement": {"margin": 0.05, "all methods": {"on_each_member's_sign": {"agree": 3, "disagree": 0}, "on_each_pair's_order": {"agree": 2, "disagree": 0, "too_close_to_tell": 1}}, "PBEsol against r²SCAN": {"on_each_member's_sign": {"agree": 3, "disagree": 0}, "on_each_pair's_order": {"agree": 2, "disagree": 0, "too_close_to_tell": 1}, "mean_difference": -0.0233, "mean_absolute_difference_as_percent_of_the_mean_size": 5.8, "mean_absolute_difference_in_changes_between_members_as_percent_of_their_mean_size": 6.0}, "RPBE against r²SCAN": {"on_each_member's_sign": {"agree": 3, "disagree": 0}, "on_each_pair's_order": {"agree": 2, "disagree": 0, "too_close_to_tell": 1}, "mean_difference": 0.00333, "mean_absolute_difference_as_percent_of_the_mean_size": 0.8, "mean_absolute_difference_in_changes_between_members_as_percent_of_their_mean_size": 2.0}}}, {"quantity": "the mean barrier of the lowest single hop that was found from where it came to rest, in eV", "methods_and_checks": ["Plane-wave PAW DFT, on paths that a learned potential proposed, in cells of 100 to 120 atoms that learned potentials quenched. The other methods are single points on them, and PBEsol's and RPBE's are scaled to their own volumes. This missed its check. In 16 scored cases in glasses of metals alone, the main method's mean barrier was on average 48% from the measured activation energy of diffusion (Hahn et al., 1987; Dörner and Mehrer, 1991; Sharma et al., 1994; Faupel et al., 2003; Rigoni et al., 2024), and too low in all, where our mark was 20%. So these single hops' barriers and rates shouldn't be taken for those of long-range diffusion. Changes between guests in one glass were off by a mean of 0.18 eV, or 65% of their measured size, and 8 of the 8 over 0.3 eV had the right sign. Ag's mean barrier in CuZr was 32% over a doubtful measurement that we had set aside beforehand. No solution energy was checked. Sites differ, so in nitrides and carbides a case's mean solution energy has a standard error of about 0.24 eV (34% of its typical size), and its mean barrier one of 0.23 eV (18%). In other hosts those are 0.16 eV (26%) and 0.18 eV (16%)."], "members": [{"member": "amorphous Ru₅₀Ti₅₀", "note": "5 of 6 places gave a value. In 1 of 6 places it took a host atom's site. Its record has doubts on 1 of 6 places.", "r²SCAN": 0.85, "PBEsol": 0.85, "RPBE": 0.77}, {"member": "amorphous Ru₅₀Zr₅₀", "note": "In 1 of 6 places it took a host atom's site. Its record has doubts on 1 of 6 places.", "r²SCAN": 1.14, "PBEsol": 1.15, "RPBE": 1.07}, {"member": "amorphous Ru₅₀Ta₅₀", "r²SCAN": 1.26, "PBEsol": 1.26, "RPBE": 1.17}], "agreement": {"margin": 0.05, "all methods": {"on_each_member's_sign": {"agree": 3, "disagree": 0}, "on_each_pair's_order": {"agree": 3, "disagree": 0}}, "PBEsol against r²SCAN": {"on_each_member's_sign": {"agree": 3, "disagree": 0}, "on_each_pair's_order": {"agree": 3, "disagree": 0}, "mean_difference": 0.00333, "mean_absolute_difference_as_percent_of_the_mean_size": 0.3, "mean_absolute_difference_in_changes_between_members_as_percent_of_their_mean_size": 2.4}, "RPBE against r²SCAN": {"on_each_member's_sign": {"agree": 3, "disagree": 0}, "on_each_pair's_order": {"agree": 3, "disagree": 0}, "mean_difference": -0.08, "mean_absolute_difference_as_percent_of_the_mean_size": 7.4, "mean_absolute_difference_in_changes_between_members_as_percent_of_their_mean_size": 4.9}}}, {"quantity": "the mean energy at that hop's top, against the guest's element, in eV", "methods_and_checks": ["Plane-wave PAW DFT, on paths that a learned potential proposed, in cells of 100 to 120 atoms that learned potentials quenched. The other methods are single points on them, and PBEsol's and RPBE's are scaled to their own volumes. This missed its check. In 16 scored cases in glasses of metals alone, the main method's mean barrier was on average 48% from the measured activation energy of diffusion (Hahn et al., 1987; Dörner and Mehrer, 1991; Sharma et al., 1994; Faupel et al., 2003; Rigoni et al., 2024), and too low in all, where our mark was 20%. So these single hops' barriers and rates shouldn't be taken for those of long-range diffusion. Changes between guests in one glass were off by a mean of 0.18 eV, or 65% of their measured size, and 8 of the 8 over 0.3 eV had the right sign. Ag's mean barrier in CuZr was 32% over a doubtful measurement that we had set aside beforehand. No solution energy was checked. Sites differ, so in nitrides and carbides a case's mean solution energy has a standard error of about 0.24 eV (34% of its typical size), and its mean barrier one of 0.23 eV (18%). In other hosts those are 0.16 eV (26%) and 0.18 eV (16%)."], "members": [{"member": "amorphous Ru₅₀Ti₅₀", "note": "5 of 6 places gave a value. In 1 of 6 places it took a host atom's site. Its record has doubts on 1 of 6 places.", "r²SCAN": 0.77, "PBEsol": 0.76, "RPBE": 0.68}, {"member": "amorphous Ru₅₀Zr₅₀", "note": "In 1 of 6 places it took a host atom's site. Its record has doubts on 1 of 6 places.", "r²SCAN": 0.56, "PBEsol": 0.53, "RPBE": 0.5}, {"member": "amorphous Ru₅₀Ta₅₀", "r²SCAN": 0.72, "PBEsol": 0.71, "RPBE": 0.64}], "agreement": {"margin": 0.05, "all methods": {"on_each_member's_sign": {"agree": 3, "disagree": 0}, "on_each_pair's_order": {"agree": 2, "disagree": 0, "too_close_to_tell": 1}}, "PBEsol against r²SCAN": {"on_each_member's_sign": {"agree": 3, "disagree": 0}, "on_each_pair's_order": {"agree": 2, "disagree": 0, "too_close_to_tell": 1}, "mean_difference": -0.0167, "mean_absolute_difference_as_percent_of_the_mean_size": 2.4, "mean_absolute_difference_in_changes_between_members_as_percent_of_their_mean_size": 9.5}, "RPBE against r²SCAN": {"on_each_member's_sign": {"agree": 3, "disagree": 0}, "on_each_pair's_order": {"agree": 2, "disagree": 0, "too_close_to_tell": 1}, "mean_difference": -0.0767, "mean_absolute_difference_as_percent_of_the_mean_size": 11.2, "mean_absolute_difference_in_changes_between_members_as_percent_of_their_mean_size": 14.3}}}]}